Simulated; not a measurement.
{"formula": "Ta2B", "space_group": "I4/mcm", "property": "surface energy and work function", "of": {"face": "(1 0 0)", "termination": "half a plane of B, with Ta at 0.96 Å beneath it as cut"}, "method": {"name": "r²SCAN on a slab", "program": "dft", "known_error": "In our r²SCAN tests, work functions were 0.2 eV too low on average and up to 0.7 (37 faces of 16 crystals), and five elements' mean surface energies within 21% of measurement; compounds' are untested."}, "notes": ["The surface stress is rough: in our test on one face of a metal, it went from 0.8 to 1.9 N/m with the mesh and the thickness.", "The cut leaves half of one plane on each side, and a face that ends in a whole plane can have very different values.", "The cut breaks 35.5 Ta–Ta (2.73 to 3.10 Å) and 28.4 Ta–B (2.48 Å) bonds per nm², for the two new faces together.", "The slab is bare and stoichiometric. A learned potential (PET-OMat) chose its cut and starting positions, from which r²SCAN relaxed it, with its middle held. A reconstruction may have been missed, and no other thickness was tried.", "The values leave out spin–orbit coupling."], "structure": {"cell": {"a": 5.789, "c": 4.862}, "sites": [["Ta", "8h", 0.1667, 0.6667, 0], ["B", "4a", 0, 0, 0.25]], "relaxed_in": "r²SCAN", "starting_structure": "a measured one from the Crystallography Open Database", "slab": {"atoms": 60, "thickness_A": 14.5, "surface_cell": {"a": 4.86, "b": 11.58, "gamma": 90.0}}}, "values": {"surface_energy_J_per_m2": 3.44, "work_function_eV": 4.27, "tensile_surface_stress_averaged_over_directions_N_per_m": 2.4, "outer_atoms_move_out_from_slab_middle_A": {"B": -0.36}}, "ground_state": {"method": "r²SCAN", "program": "dft", "energy_above_hull_meV_per_atom": 33, "magnetic_order": "none"}, "notes_on_the_results": {"notes": ["Relaxing forms new B–B bonds of 1.66 Å.", "Another cut of this face gives 4.14 J/m²."]}, "run_times": {"this_property": ["The learned potential PET-OMat, first guess at the structure, which DFT may not use (6 atoms): 7 s on 4 vCPUs (Intel Xeon).", "The learned potential PET-OMat, screening and relaxations of candidate slabs, 4 runs (at most 112 atoms): from 28 s (1 face) to 3.2 min (13 faces) on 16 vCPUs (AMD EPYC), summing to 5.4 min.", "r²SCAN relaxation in a fixed cell, 4 runs (cell with vacuum): from 81 s (24 atoms, 64 k-points, 4 steps) to 11 min (60 atoms, 32 k-points, 6 steps) on 16 vCPUs, summing to 16 min.", "r²SCAN single point, 5 runs: from 23 s (24 atoms, 144 k-points, cell with vacuum) to 90 s (60 atoms, 60 k-points, cell with vacuum) on 16 vCPUs, summing to 3.4 min.", "r²SCAN single point, 3 runs (6 atoms): from 15 s (2,304 k-points) to 71 s (2,760 k-points) on 4 vCPUs, summing to 1.7 min.", "Together these used 6.6 vCPU-hours.", "These runs were for 4 cuts of its faces together."]}}